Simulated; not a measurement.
{"formula": "Ba2ZnGa2", "space_group": "Immm", "property": "electric field gradients and quadrupole couplings", "method": {"name": "r²SCAN", "program": "dft", "known_error": "In our tests on 74 crystals, none a known magnet or with a U, 83 quadrupole couplings lay typically 10% from the measured ones, but small ones can be far off, and in four salts with nearly degenerate d orbitals Fe's Mössbauer splittings were mostly 1.6 to 3 times too large."}, "notes": ["The gradients are for atoms at rest. Vzz is the tensor's principal value of largest size. A coupling is the size of eQVzz/h, for the isotope's tabulated quadrupole moment Q (Stone, IAEA, INDC(NDS)-0833, 2021).", "The gradients are those of the magnetic state, whose order, uneven filling of the orbitals or slight distortion can give a site a gradient or an asymmetry that the structure's symmetry forbids. Where it makes a site's atoms differ, the largest is given. An NQR line leaves out the hyperfine field of that order, which would split it."], "caution": "Some of these results are doubtful; see the notes after them.", "structure": {"cell": {"a": 4.287, "b": 6.988, "c": 10.212}, "sites": [["Ba", "4i", 0, 0, 0.3234], ["Zn", "2b", 0, 0.5, 0.5], ["Ga", "4g", 0, 0.191, 0]], "relaxed_in": "r²SCAN", "starting_structure": "a calculated one from the Alexandria database"}, "values": {"sites": {"Ba": {"Vzz_1e21_V_per_m2": 3.53, "asymmetry": 0.98, "isotope": "137Ba", "quadrupole_coupling_size_MHz": 20.2, "highest_NQR_line_MHz": 11.6}, "Zn": {"Vzz_1e21_V_per_m2": -7.46, "asymmetry": 1.0, "isotope": "67Zn", "quadrupole_coupling_size_MHz": 22.0, "highest_NQR_line_MHz": 5.82}, "Ga": {"Vzz_1e21_V_per_m2": 4.74, "asymmetry": 0.25, "Vzz_axis": "along c", "isotope": "69Ga", "quadrupole_coupling_size_MHz": 19.6, "highest_NQR_line_MHz": 9.89}}}, "ground_state": {"method": "r²SCAN", "program": "dft", "energy_above_hull_meV_per_atom": 34, "magnetic_order": "ferromagnetic", "kind_of_order_is_decided_in_this_method": false}, "notes_on_the_results": {"notes": ["By Löwdin's projections, Ga's p orbital along the axis of Vzz holds 0.81 electrons, and the two across it 0.88 each on average. These counts move charge from anions to cations, so they compare only between sites with like neighbours, and to about 0.03 electron. In our tests an imbalance of under 0.2 electron followed the gradient poorly.", "At Ba and Zn, a coarser mesh of k-points may change the gradient by up to a quarter, or by 0.04 × 10²¹ V/m² where it is small.", "Where the asymmetry is near 1, Vzz's sign and axis say little.", "The remaining notes are on the crystal's structure and ground state.", "The magnetic order is undecided, since the lowest states are too close to rank with confidence. DFT often gives a metal weak moments that the real one lacks, so this one's may not be real."]}, "run_times": {"this_property": ["r²SCAN single point with electric field gradients, 2 runs (5 atoms, spin-polarised): 32 s (1,215 k-points) and 76 s (2,560 k-points) on 16 vCPUs (AMD EPYC).", "r²SCAN single point (5 atoms, 576 k-points, spin-polarised): 58 s on 4 vCPUs (AMD EPYC).", "Together these used 33 vCPU-minutes."]}}